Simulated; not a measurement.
{"formula": "Ta2Fe3Ir", "space_group": "P6_3/mmc", "property": "Bader charges", "method": {"name": "r²SCAN, with Bader's analysis of the density", "program": "our DFT code", "known_error": "In our tests on over 100 crystals, our DFT code's and VASP's mean charges of an element differed by 0.01 e in the median, and by about 0.3 e at most, in perchlorates, where our DFT code's match a calculation with all the electrons."}, "notes": ["A Bader charge is not an oxidation state: in a salt it's usually smaller, and in an alloy it also counts how the atoms share the space.", "Our own script averages the atoms' charges, and gives any maximum of the density on a bond between two like atoms of a non-metal or metalloid to those atoms.", "Electrons between the atoms, as in an electride, count as an atom's unless the density has a maximum there.", "The values leave out spin–orbit coupling.", "The remaining notes are on the crystal's structure and ground state.", "r²SCAN puts the magnetic metals Cr, Fe and Co too low in energy beside many of their compounds, so one that has been made can seem unstable, most of all where that element is among its competing phases.", "r²SCAN can give a metal moments that are too large, or that the real one lacks, and can choose the wrong order."], "values": {"mean_charges_e": {"Ta": 1.04, "Fe": -0.1, "Ir": -1.78}, "mean_basin_volumes_Å3": {"Ta": 14.7, "Fe": 11.8, "Ir": 19.6}}, "structure": {"cell": {"a": 4.898, "c": 8.146}, "sites": [["Ta", "4f", "1/3", "2/3", 0.0579], ["Fe", "6h", 0.8265, 0.653, 0.25], ["Ir", "2a", 0, 0, 0]], "relaxed_in": "r²SCAN", "starting_structure": "a calculated one from the Alexandria database"}, "ground_state": {"method": "r²SCAN", "program": "our DFT code", "energy_above_hull_meV_per_atom": 51, "magnetic_order": "antiferromagnetic"}, "run_times": {"this_property": ["Our DFT code, r²SCAN single point with Bader charges (12 atoms, 600 k-points, spin-polarised): 55 s on 16 vCPUs (AMD EPYC)."]}}